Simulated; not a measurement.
{"formula": "ErAu", "space_group": "Cmcm", "property": "orbital make-up of the electronic states", "method": {"name": "r²SCAN, with Löwdin's projections of the states", "program": "our DFT code", "known_error": "In our tests on 61 crystals, our DFT code and VASP agreed within 0.05 eV on a centre and 1 point on a share nine times in ten, but another choice of orbitals often changes a share by 10 to 60% of itself, and typically moves a centre by 0.1 eV, or by 0.3 for an early metal's d and 0.7 for a metal's p."}, "notes": ["Our DFT code projects the states on free atoms' orbitals, made orthogonal by Löwdin's method, and our own script averages over energy, so counts and shares are approximate.", "A shell's centre is the mean energy of the middle 80% of its filled states, over all its element's atoms, and its marks are the means around their 10% and 90% points. Its count includes its share of the bonds, so a formally empty shell has one too.", "Energies are from the Fermi level, and states are counted down to −12 eV, or −17 for Er 5d. A shell may have gaps between its marks, so its centre is a mean and needn't be a level. Weight in a distant band can pull a mark far out, and the centre too.", "Densities of states are of both spins, and are converged to about 5%, except beside narrow peaks and in dips. Those at the Fermi level are averaged over about 0.1 eV, so beside a steep edge they take in its tail.", "The rest of the states lies in shells that aren't named, such as most elements' outer s, or in no orbital, as between the atoms. Most metals' empty p shells aren't projected on, so their neighbours' counts and shares take in part of that weight.", "The d shell of Er is wide enough to take in part of the neighbours' states, so its weight in the filled states and at the Fermi level can be too high.", "These states are calculated without spin–orbit coupling, which would split Au 5d.", "The remaining notes are on the crystal's structure and ground state.", "Er is calculated as trivalent, with its 4f electrons held in the core, so their moment and levels are left out. Its PAW file is pslibrary's, regenerated with an added f projector that was set by agreement with VASP.", "The ground state's values with spin–orbit coupling are our DFT code's without it, plus the changes that VASP finds in r²SCAN, since our DFT code can't add it with our PAW files that hold 4f electrons in the core."], "caution": "The crystal's structure or ground state is in some doubt; see the notes after the results.", "values": {"filled_shells": {"Er 5d": {"electrons_per_atom": 2.2, "centre_eV": -2.61, "lower_mark_eV": -6.1, "upper_mark_eV": -0.3}, "Au 5d": {"electrons_per_atom": 9.5, "centre_eV": -5.33, "lower_mark_eV": -6.2, "upper_mark_eV": -4.4}}, "states_at_the_fermi_level_per_eV_per_atom": 0.65, "mean_states_per_eV_per_atom_in_ranges_from_the_fermi_level": {"−1.5 to 0 eV": 0.53, "−0.3 to 0 eV": 0.61, "0 to 0.3 eV": 0.64, "0 to 1.5 eV": 0.72}, "shares_at_the_fermi_level_percent": {"Er 5d": 68, "Au 5d": 3, "the rest": 29}, "states_at_the_fermi_level_per_eV_per_atom_of_its_element": {"Er 5d": 0.88, "Au 5d": 0.041}}, "structure": {"cell": {"a": 3.675, "b": 10.817, "c": 4.595}, "sites": [["Er", "4c", 0, 0.1386, 0.25], ["Au", "4c", 0, 0.4111, 0.25]], "relaxed_in": "r²SCAN", "starting_structure": "a calculated one from the Materials Project"}, "ground_state": {"method": "r²SCAN", "program": "our DFT code", "energy_above_hull_meV_per_atom": 0, "magnetic_order_without_4f_moments": "none"}, "notes_on_the_results": {"notes": ["Within 1.5 eV of the Fermi level the density of states, per eV and atom and averaged over about 0.1 eV, is highest (1.02) at the upper end of that range. Within 1.5 eV of the Fermi level it is lowest (0.30) at the lower end of that range.", "The remaining notes are on the crystal's structure and ground state.", "Only estimates put some other structures of this formula higher, so one may still be lower. They rest partly on a stored DFT result in VASP's r²SCAN, shifted by a fit to the scale of our DFT code's r²SCAN, and partly on a structure that a learned potential relaxed, and DFT didn't."]}, "run_times": {"this_property": ["Our DFT code, r²SCAN single point with density of states (4 atoms, 800 k-points, 5,054-point k-mesh for the density of states): 18 s on 16 vCPUs (AMD EPYC)."]}}